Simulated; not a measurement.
{"material": "Al0.75Sc0.25N with Y on 16.7% of the cation sites, as a (0001) film at +2% biaxial strain", "series": ["Wurtzites with 8 Y on cation sites, in a cell of 48 formula units, as a film at +2% strain: the host changes", "Al0.75Sc0.25N with 8 X on cation sites, in a cell of 48 formula units, as a film at +2% strain: the element X changes", "Al0.75Sc0.25N with n Y on cation sites, in a cell of 48 formula units, as a film at +2% strain: the number n changes", "Al0.75Sc0.25N with 8 Y on cation sites, in a cell of 48 formula units, as a film: the strain changes"], "method": "Plane-wave PAW DFT in our DFT code, with static nuclei, in a neutral periodic cell of 48 formula units, Al28Sc12Y8N48. Structures were searched with the learned potential PET-MAD, which also proposed the steps, and relaxed on r²SCAN+rVV10's forces at the k-point (¼, ¼, ¼). Values in r²SCAN, PBEsol and LDA are each relaxed again in that functional, on its own lattice, and HSE06's are single points on the r²SCAN+rVV10 structures. Energies, gaps and charges are taken on four k-points that include Γ, after a search for lower electronic states, which also tries spin in the main method, and in the others if the gap is narrow. A gap is between the last filled and the first empty level there, a defect's included. The smooth cutoff is centred at 570 eV, or 510 eV in HSE06. The film is a bulk cell with no surfaces, whose plane is held at this strain from the same composition's stress-free wurtzite phase (positive is tensile). Its height is free. The cations are in one fixed quasi-random arrangement. Coordinations are Hoppe's effective ones, with their weighted bond lengths. The layered structure is the wurtzite's own cell, relaxed with each column's mean buckling held at zero, so it needn't be a minimum. Two cells' levels are lined up by the mean electrostatic potential at their N atoms. There is no vibrational, surface or interface energy.", "known_errors": ["The checks against measurements give mean differences, for r²SCAN+rVV10 unless another method is named. Our marks were set beforehand. A value's is in brackets, and changes between compositions or stresses have to be within 50% of their size, with 80% going the right way.", "The lattice constant a, against AlScN and GaScN films: 0.8% off on 13 values (mark 1%); the changes are 31% off; 9 of 9 go the right way. This met our marks.", "The ratio c/a, against AlScN, AlBN, GaScN and ZnMgO films: 0.9% off on 20 values (mark 1.5%); the changes are 33% off; 12 of 12 go the right way. This met our marks.", "The HSE06 gap, against AlScN, AlBN, AlYN and ZnMgO films: 12% off on 13 values (mark 10%); the changes are 39% off; 7 of 8 go the right way. This missed our marks.", "The dopant's share past which rock salt is lower than wurtzite, against where it first appears in films: 33% off on 4 values (mark 25%). This missed our marks. It's 49% against 35 to 40% in AlScN, 37% against 58% in ZnMgO, and 19% against 30% in AlCrN.", "Other dopants weren't checked, nor the effects of vacancies or strain.", "VASP's r²SCAN+rVV10 differs by 1% on 7 energies (of 339 meV per formula unit on average).", "In undoped crystals, on 33 energies (of 350 meV per formula unit on average), the differences from the RPA are 3% for r²SCAN+rVV10, 5% for r²SCAN, 9% for PBEsol, 6% for LDA and 4% for HSE06.", "A doped cell's stress-free phases are searched twice, the second time harder. So a lower form may remain.", "Another quasi-random arrangement of the dopants changed 36 energies between phases by 5% on average, and 27 meV per formula unit at most."], "energy_over_the_wurtzite_phase_meV_per_formula_unit": {"layered hexagonal (held flat)": {"r²SCAN+rVV10": 139.7, "r²SCAN": 149.5, "PBEsol": 100.6, "LDA": 95.7, "HSE06": 136.7, "methods_agree_on_the_sign": "yes"}}, "lowest_of_these": {"r²SCAN+rVV10": "wurtzite", "r²SCAN": "wurtzite", "PBEsol": "wurtzite", "LDA": "wurtzite", "HSE06": "wurtzite"}, "changes": {"from": "Al0.75Sc0.25N with Y on 16.7% of the cation sites, as a (0001) film at 0% biaxial strain", "the layered hexagonal (held flat) phase's energy over the wurtzite phase's, in meV per formula unit": {"r²SCAN+rVV10": -97.2, "r²SCAN": -96.9, "PBEsol": -91.3, "LDA": -92.2, "HSE06": -96.2, "methods_agree_on_the_sign": "yes"}, "the wurtzite phase's gap, in eV": {"r²SCAN+rVV10": -0.27, "r²SCAN": -0.24, "PBEsol": -0.35, "LDA": -0.4, "HSE06": -0.29, "methods_agree_on_the_sign": "yes"}, "the wurtzite phase's last filled and first empty levels, in eV": {"HSE06": [0.18, -0.12]}}, "phases": {"wurtzite": {"search": "PET-MAD relaxed 17 starts, of which 17 kept this phase, and r²SCAN+rVV10 refined 1.", "r²SCAN+rVV10": {"a_A": 3.419, "c_A": 4.921, "c_over_a": 1.439, "mean_u": 0.4132, "least_and_most_buckling_of_a_column_A": [0.19, 0.59], "volume_per_cation_site_A3": 24.9, "by_element": {"Al": {"coordination": 3.9, "bond_A": 1.929, "bader_charge_e": 2.48}, "Y": {"coordination": 4.2, "bond_A": 2.242, "bader_charge_e": 1.98}, "Sc": {"coordination": 4.1, "bond_A": 2.117, "bader_charge_e": 1.89}, "N": {"coordination": 3.6, "bond_A": 1.988, "bader_charge_e": -2.25}}, "mean_stress_in_the_plane_GPa": 4.4}, "r²SCAN": {"a_A": 3.421, "c_A": 4.944}, "PBEsol": {"a_A": 3.425, "c_A": 4.87}, "LDA": {"a_A": 3.401, "c_A": 4.811}, "gap_eV": {"r²SCAN+rVV10": 3.07, "r²SCAN": 3.14, "PBEsol": 2.53, "LDA": 2.44, "HSE06": 3.88}}, "layered hexagonal (held flat)": {"r²SCAN+rVV10": {"a_A": 3.419, "c_A": 4.553, "c_over_a": 1.332, "mean_u": 0.5, "least_and_most_buckling_of_a_column_A": [0.0, 0.0], "volume_per_cation_site_A3": 23.04, "by_element": {"Al": {"coordination": 3.7, "bond_A": 1.923, "bader_charge_e": 2.5}, "Y": {"coordination": 4.6, "bond_A": 2.214, "bader_charge_e": 1.95}, "Sc": {"coordination": 4.5, "bond_A": 2.096, "bader_charge_e": 1.87}, "N": {"coordination": 3.8, "bond_A": 1.988, "bader_charge_e": -2.25}}, "mean_stress_in_the_plane_GPa": -10.2}, "r²SCAN": {"a_A": 3.421, "c_A": 4.571}, "PBEsol": {"a_A": 3.425, "c_A": 4.519}, "LDA": {"a_A": 3.401, "c_A": 4.471}, "gap_eV": {"r²SCAN+rVV10": 1.67, "r²SCAN": 1.7, "PBEsol": 1.25, "LDA": 1.18, "HSE06": 2.38}, "last_filled_and_first_empty_levels'_shifts_from_the_wurtzite_phase_eV": {"HSE06": [0.99, -0.5]}}}, "r²SCAN+rVV10_structure_of_the_wurtzite_phase": {"cell_A": [[10.256, 0.0, 0.0], [0.0, 11.842, 0.0], [0.0, 0.0, 9.841]], "fractional_positions": {"Al": "0.0016 0.0033 0.0066; 0.1629 0.2463 0.0159; 0.9913 0.1555 0.2506; 0.1677 0.4114 0.2482; 0.9946 0.0010 0.5052; 0.9971 0.1541 0.7581; 0.0034 0.4872 0.0131; 0.1590 0.9244 0.2587; 0.0083 0.5112 0.5035; 0.1618 0.7564 0.5132; 0.9960 0.6760 0.7627; 0.1576 0.9229 0.7510; 0.3450 0.1662 0.2595; 0.5034 0.4046 0.2658; 0.5151 0.2479 0.5043; 0.3341 0.4946 0.0212; 0.4975 0.7560 0.0091; 0.5008 0.9219 0.2526; 0.4900 0.7536 0.5015; 0.4916 0.9182 0.7616; 0.8444 0.2415 0.0077; 0.6676 0.1689 0.2479; 0.8330 0.2383 0.5009; 0.6763 0.1590 0.7626; 0.8305 0.7601 0.0124; 0.8349 0.9298 0.2489; 0.6646 0.4951 0.5032; 0.8455 0.9199 0.7664", "Y": "0.1605 0.2448 0.4776; 0.1703 0.4186 0.7527; 0.0084 0.6687 0.2288; 0.6664 0.0097 0.5016; 0.8459 0.4030 0.7312; 0.6663 0.4955 0.9909; 0.8387 0.7536 0.4864; 0.6661 0.6805 0.7441", "Sc": "0.1659 0.7587 0.9785; 0.3223 0.0012 0.0052; 0.4960 0.2492 0.9932; 0.3327 0.9895 0.4866; 0.3290 0.1599 0.7401; 0.4963 0.4099 0.7288; 0.3318 0.6803 0.2380; 0.3346 0.5095 0.4743; 0.3334 0.6724 0.7428; 0.6688 0.9977 0.9892; 0.8358 0.4030 0.2548; 0.6551 0.6694 0.2430", "N": "0.0023 0.0015 0.1978; 0.1678 0.2423 0.2176; 0.9772 0.1525 0.4402; 0.1557 0.4287 0.4475; 0.9981 0.9995 0.7005; 0.1470 0.2351 0.7036; 0.0021 0.1633 0.9561; 0.1701 0.4139 0.9835; 0.0094 0.4824 0.2030; 0.1769 0.7790 0.1860; 0.0237 0.6640 0.4538; 0.1461 0.9135 0.4530; 0.0047 0.5281 0.6969; 0.1535 0.7613 0.7189; 0.9846 0.6584 0.9674; 0.1507 0.9302 0.9417; 0.3304 0.0052 0.2256; 0.5011 0.2479 0.2070; 0.3618 0.1657 0.4565; 0.5119 0.4062 0.4634; 0.3283 0.9874 0.7075; 0.5193 0.2316 0.7019; 0.3172 0.1715 0.9557; 0.4746 0.4161 0.9441; 0.3387 0.4871 0.2215; 0.4965 0.7692 0.1991; 0.3247 0.6895 0.4600; 0.5000 0.9026 0.4416; 0.3407 0.5090 0.6823; 0.4888 0.7721 0.6931; 0.3450 0.6574 0.9709; 0.4891 0.9085 0.9530; 0.6627 0.0063 0.2125; 0.8355 0.2307 0.1982; 0.6715 0.1904 0.4374; 0.8404 0.4156 0.4751; 0.6676 0.9935 0.7390; 0.8351 0.2141 0.6916; 0.6829 0.1741 0.9527; 0.8571 0.3991 0.9660; 0.6564 0.4882 0.2177; 0.8238 0.7700 0.2113; 0.6417 0.6557 0.4658; 0.8470 0.9312 0.4386; 0.6649 0.4962 0.7068; 0.8540 0.7682 0.7144; 0.6657 0.6880 0.9790; 0.8504 0.9156 0.9603"}}, "run_times": ["one phase's search with PET-MAD, and its r²SCAN+rVV10 relaxations in our DFT code, 2 runs (96 atoms): 200 to 244 s each on 8 vCPUs (AMD EPYC).", "one phase's r²SCAN+rVV10 relaxations in our DFT code as a clamped film, with starts and steps from PET-MAD (96 atoms): 355 s on 8 vCPUs (Intel Xeon).", "one route's r²SCAN+rVV10 relaxations and elastic bands in our DFT code, with starts and steps from PET-MAD (96 atoms): 617 s on 8 vCPUs (AMD EPYC).", "r²SCAN+rVV10 single points in our DFT code, with a search for lower electronic states and Bader charges (96 atoms): 648 s on 8 vCPUs (AMD EPYC).", "the phases, bands and saddle relaxed again in r²SCAN, in our DFT code, with steps from PET-MAD (96 atoms): 634 s on 8 vCPUs (AMD EPYC).", "r²SCAN single points in our DFT code, with a search for lower electronic states (96 atoms): 500 s on 8 vCPUs (Intel Xeon).", "the phases, bands and saddle relaxed again in PBEsol, in our DFT code, with steps from PET-MAD (96 atoms): 535 s on 8 vCPUs (Intel Xeon).", "PBEsol single points in our DFT code, with a search for lower electronic states (96 atoms): 61 s on 8 vCPUs (Intel Xeon).", "the phases, bands and saddle relaxed again in LDA, in our DFT code, with steps from PET-MAD (96 atoms): 931 s on 8 vCPUs (Intel Xeon).", "LDA single points in our DFT code, with a search for lower electronic states (96 atoms): 68 s on 8 vCPUs (AMD EPYC).", "HSE06 single points in our DFT code, with a search for lower electronic states (96 atoms): 1,004 s on 16 vCPUs (Intel Xeon)."]}